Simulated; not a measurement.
{"formula": "Ta2CS2", "space_group": "P-3m1", "property": "electron–phonon coupling and superconductivity", "method": {"name": "An attempt at harmonic phonons and their coupling to the electrons by linear response in r²SCAN, without spin–orbit coupling", "program": "dft", "known_error": "In our tests, several metals that have been made had an imaginary phonon in PBEsol, and of the 48 that didn't, three had one in r²SCAN."}, "notes": ["The second relaxation and the linear response have no dispersion forces."], "values": {"electron_phonon_coupling_lambda": null, "superconducting_temperature_K": null}, "structure": {"cell": {"a": 3.275, "c": 8.623}, "sites": [["Ta", "2d", "1/3", "2/3", 0.1369], ["C", "1a", 0, 0, 0], ["S", "2d", "1/3", "2/3", 0.6769]], "relaxed_in": "r²SCAN+rVV10", "starting_structure": "a calculated one from the Materials Project"}, "ground_state": {"method": "r²SCAN+rVV10", "program": "dft", "energy_above_hull_meV_per_atom": 14, "magnetic_order": "none"}, "notes_on_the_results": {"notes": ["No value is given. In r²SCAN it has an imaginary harmonic phonon, of 5.8i meV at q = (0.33, 0.33, 0) in the reciprocal axes of the cell that is given. The crystal may distort, or be held by its atoms' own motion, or the functional may be wrong. In that phonon, Ta has 99% of the atoms' mean square displacement. That displacement is 100% in the plane of a and b. Of the mean square motion between Ta and its nearest neighbours (C), 36% is along the bonds and the rest across them. The run stops at the first phonon past about 2.5i meV, so any that it hadn't reached may be more strongly imaginary. For the linear response, the crystal was first relaxed again in r²SCAN, where its volume is 3.8% larger and its cell's proportions change by 3%. Spin–orbit coupling is left out, which may matter with Ta.", "The remaining notes are on the crystal's structure and ground state.", "The crystal lies 14 meV per atom above another structure of this formula, one from our own calculations in space group P3m1."]}, "run_times": {"this_property": ["r²SCAN single point (5 atoms, 144 k-points): 7 s on 4 vCPUs (AMD EPYC).", "r²SCAN relaxation (5 atoms, 605 k-points, 6 steps): 14 s on 4 vCPUs (AMD EPYC).", "r²SCAN relaxation (5 atoms, 1,125 k-points, 3 steps): 8 s on 16 vCPUs (AMD EPYC).", "r²SCAN DFPT electron–phonon coupling with its ground state, Boltzmann resistivity and Eliashberg equations, stopped early after an imaginary phonon (5 atoms, 288 k-points, 36-point q-mesh): 12 min on 16 vCPUs (AMD EPYC).", "Together these used 3.1 vCPU-hours."]}}